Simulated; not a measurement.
{"formula": "Na3TbMo2O6", "space_group": "C2/m", "property": "refractive index and optical absorption", "method": {"name": "r²SCAN+U by independent particles, moved to HSE06's gap, without excitons, local fields, phonons or spin–orbit coupling", "program": "our DFT code", "known_error": "We have no test on magnets or with 4f electrons held in the core, and in our tests on 54 other crystals with direct gaps over 1.2 eV, it missed the refractive index measured below the gap by 3% on average."}, "notes": ["In a magnet one shift for all transitions is crude, and those within an ion's own shell, which colour many such crystals, are missing. The 4f electrons of Tb are held in the core, so every transition from or to them is missing, and the real crystal can absorb light below these onsets.", "The onsets share the error of HSE06's gap. In our one test on a magnet of a 4d or 5d metal HSE06's gap was about 2 eV wider than the measured one, and in 44 magnetic insulators of 3d metals it missed by 0.7 eV on average.", "The remaining notes are on the crystal's structure and ground state.", "Tb is calculated as trivalent, with its 4f electrons held in the core, so their moment and levels are left out. Its PAW file is pslibrary's, regenerated with an added f projector that was set by agreement with VASP.", "The gap in r²SCAN+U may be too narrow, but a U on Mo or W can also open a gap in a crystal that is really a metal.", "r²SCAN+U can choose the wrong magnetic order, or give one to a crystal that really has none."], "caution": "Some of these results are doubtful; see the notes after them.", "values": {"refractive_index_at_long_wavelengths": 2.03, "electronic_permittivity": 4.11, "refractive_index_at_589_nm": 2.09, "refractive_index_at_589_nm_by_polarisation": {"perpendicular to the ab plane": 1.97, "along a": 2.15, "along b": 2.15}, "birefringence_at_long_wavelengths": 0.155, "birefringence_at_589_nm": 0.184, "abbe_number": 22, "onset_of_direct_absorption_at_1_per_μm_eV": 3.9, "onset_above_band_gap_eV": 0.36, "onset_of_direct_absorption_at_10_per_μm_eV": 3.96, "direct_absorption_at_589_nm_per_μm": 0, "efficiency_of_an_ideal_solar_cell_0.5_μm_thick_by_direct_absorption_percent": 0.1}, "structure": {"cell": {"a": 5.611, "b": 9.718, "c": 5.771, "beta": 108.78}, "sites": [["Na", "2a", 0, 0, 0], ["Na", "4g", 0, 0.3286, 0], ["Tb", "2d", 0, 0.5, 0.5], ["Mo", "4h", 0, 0.1664, 0.5], ["O", "4i", 0.2251, 0, 0.7161], ["O", "8j", 0.2441, 0.3266, 0.7139]], "relaxed_in": "r²SCAN+U (U = 2.7 eV on Mo)", "starting_structure": "a calculated one from the Alexandria database"}, "ground_state": {"method": "r²SCAN+U", "program": "our DFT code", "energy_above_hull_meV_per_atom": 15, "magnetic_order_without_4f_moments": "antiferromagnetic"}, "notes_on_the_results": {"notes": ["Every transition is moved down by 0.11 eV, which makes the least direct gap 3.67 eV, as in HSE06. The band gap in HSE06 is 3.54 eV, and without phonons nothing is absorbed between the two.", "The transition across r²SCAN+U's least direct gap, at Γ, is weak: its Kane energy 2|p|²/m is 0.05 eV, as a mean over polarisations. The first transition at that point whose mean Kane energy is 1 eV or more lies 1.71 eV higher.", "The polarisations' onsets lie close together: their spread, from where one reaches 1 per μm to where all do, is 0.02 eV.", "Up to 11 eV, the mean ε₂, smoothed, has peaks of 2.7 at 4.2 eV and 6.5 at 8.1 eV.", "HSE06 can hold up moments and open a false gap in a compound of a 4d or 5d metal that is really a metal, as many ruthenates and molybdates are.", "The remaining notes are on the crystal's structure and ground state.", "A U works against bonds between atoms of Mo or W, and favours moments in their place: in our tests with r²SCAN, it removed the pairs of MoO₂'s measured structure, and took the real La₂Mo₂O₇ from 9 to 67 meV per atom above the hull. Here such atoms have moments and lie near enough to bond, so those moments, the structure and any gap may be false, and the crystal may seem more stable than it is."]}, "run_times": {"this_property": ["Our DFT code, HSE06 single point with band energies (12 atoms, 36 k-points, bands at 5 k-points, spin-polarised): 97 s on 16 vCPUs (AMD EPYC).", "Our DFT code, PBEsol+U single point (12 atoms, 3×3×3 k-mesh, spin-polarised): 5 s on 4 vCPUs (AMD EPYC).", "Our DFT code, HSE06 single point (12 atoms, 36 k-points, spin-polarised): 45 s on 16 vCPUs (AMD EPYC).", "Our DFT code, r²SCAN+U single point with independent-particle optics, 2 runs (12 atoms, 256 k-points, spin-polarised): 26 s (1 k-point for the optics, 36 empty bands) and 5.6 min (49 empty bands) on 16 vCPUs (AMD EPYC).", "Together these used 2.2 vCPU-hours."]}}